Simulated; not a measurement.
{"formula": "YAgSnS4", "space_group": "Imma", "property": "spin–orbit splittings at the band edges", "method": {"name": "r²SCAN with spin–orbit coupling", "program": "dft", "known_error": "In our tests on 11 semiconductors with no atom heavier than tellurium, r²SCAN's split-off energies were typically 5% under the measured ones (in Carrier and Wei, arXiv:cond-mat/0403409), while its gaps are usually too narrow, and its spin splittings have had only one test against measurement (Sakano et al., arXiv:1205.3005)."}, "notes": ["The bands, and so the gap, were made self-consistent with spin–orbit coupling, with no atom moved.", "The crystal has an inversion, which with time reversal keeps every level twofold, so no band's spins are split.", "Coordinates of k are in the reciprocal axes of the conventional cell.", "The remaining notes are on the crystal's structure and ground state.", "r²SCAN puts Cu's and Ag's filled d levels too high, so such a compound's gap is typically 0.6 to 1.1 eV too narrow, and can close."], "values": {"r²SCAN_gap_without_the_coupling_eV": 0.37, "r²SCAN_gap_with_the_coupling_eV": 0.37, "valence_top_at": "near k = (0, 0.17, 0)", "conduction_bottom_at": "Γ", "valence_spin_splitting_meV": 0, "valence_spin_splitting_coefficient_α_eV_Å": 0, "conduction_spin_splitting_meV": 0, "conduction_spin_splitting_coefficient_α_eV_Å": 0}, "structure": {"cell": {"a": 7.694, "b": 7.899, "c": 11.025}, "sites": [["Ag", "4e", 0, 0.25, 0.6232], ["Y", "4a", 0, 0, 0], ["Sn", "4c", 0.25, 0.25, 0.25], ["S", "8h", 0, 0.0246, 0.2505], ["S", "8i", 0.2409, 0.25, 0.0178]], "relaxed_in": "r²SCAN", "starting_structure": "a calculated one from the Alexandria database"}, "ground_state": {"method": "r²SCAN", "program": "dft", "energy_above_hull_meV_per_atom": 21, "magnetic_order": "none"}, "notes_on_the_results": {"notes": ["Without the coupling, the valence edge at Γ has three levels within 223 meV. With it, the second pair of levels there lies 216 meV lower than the first, and the third 229 meV lower. The closest fit to one threefold level has a split-off energy of 19 meV. That doesn't count as a value, since unrelated levels can fit so small an energy by chance.", "Without the coupling, the conduction edge isn't a threefold level that lies clear of the other bands, so it gets no split-off energy."]}, "run_times": {"this_property": ["r²SCAN+SOC single point with band energies (14 atoms, 48 k-points, with a search for the band edges over many further k-points): 17 s on 16 vCPUs (AMD EPYC)."]}}